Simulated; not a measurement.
{"material": "amorphous Sb₃₉Ge₅Se₅₆", "nominal_atomic_percent": {"Ge": 5.0, "Sb": 39.0, "Se": 56.0}, "how_its_cells_were_made": "A learned potential (a NEP) cooled 6 melts of about 100 atoms (starting temperature 1200 K) at 0.7 K/ps, under 0.3 GPa, and another, PET-MAD, annealed them. VASP, in r²SCAN+rVV10 without spin, then relaxed each glass's atoms and volume at 0 K. The melts were cooled under a load, which was chosen to bring six trial glasses near their measured densities. So fast a quench leaves more disorder than a real glass has, and the composition may really crystallise or unmix.", "cell": "Number 3 of 5. One cell's values scatter about the glass's.", "atoms_in_the_cell": {"Ge": 5, "Sb": 40, "Se": 57}, "structure": {"method": "A learned potential's quench, last relaxed in r²SCAN+rVV10 by our DFT code.", "cubic_cell_side_angstrom": 14.691, "positions_angstrom": {"Ge": [[12.3, 10.68, 12.15], [13.54, 12.8, 14.64], [1.31, 8.67, 8.59], [11.89, 4.37, 8.59], [13.85, 2.71, 11.19]], "Sb": [[9.58, 13.17, 1.59], [13.26, 0.91, 5.76], [10.26, 8.65, 5.84], [4.18, 2.86, 6.64], [0.27, 1.85, 2.69], [6.42, 9.34, 10.53], [13.63, 11.82, 8.41], [1.42, 0.01, 9.74], [11.22, 12.6, 4.96], [2.76, 8.09, 14.12], [6.27, 8.13, 5.75], [12.93, 7.5, 6.64], [8.08, 4.79, 8.03], [6.6, 14.35, 5.76], [2.72, 5.7, 5.83], [13.71, 9.23, 0.74], [4.66, 3.83, 11.84], [1.31, 5.65, 3.24], [8.65, 3.93, 0.54], [9.24, 5.35, 5.43], [2.51, 3.64, 14.66], [5.01, 10.15, 2.03], [1.17, 8.5, 11.58], [4.87, 12.86, 9.93], [12.63, 4.02, 14.68], [14.11, 6.29, 12.43], [5.06, 2.16, 0.28], [6.3, 6.67, 2.13], [2.42, 14.03, 6.55], [3.28, 13.53, 3.79], [8.54, 13.01, 8.74], [6.78, 13.01, 13.87], [4.06, 6.02, 8.97], [12.25, 7.42, 2.56], [8.86, 8.08, 14.22], [2.56, 12.46, 13.9], [10.23, 7.63, 10.77], [9.31, 2.65, 4.31], [10.32, 12.53, 12.51], [3.41, 8.5, 5.41]], "Se": [[7.9, 0.22, 0.58], [0.88, 13.72, 0.82], [14.56, 13.35, 5.8], [3.28, 6.99, 11.32], [7.14, 8.92, 3.37], [13.52, 2.66, 8.83], [2.31, 10.34, 0.81], [5.18, 0.59, 3.81], [14.64, 9.93, 6.88], [14.16, 7.79, 4.32], [9.17, 6.25, 1.64], [4.98, 4.81, 14.46], [9.84, 3.43, 9.29], [7.71, 1.96, 6.23], [8.68, 7.3, 8.68], [3.48, 14.63, 11.31], [0.71, 6.59, 0.16], [1.88, 1.82, 5.93], [1.17, 6.28, 7.84], [6.22, 1.9, 12.66], [7.11, 14.07, 10.58], [13.93, 4.08, 3.5], [7.11, 10.81, 8.48], [4.8, 11.01, 11.84], [4.57, 13.42, 0.6], [10.75, 9.36, 3.39], [14.39, 11.61, 12.78], [11.83, 3.17, 12.32], [3.8, 7.8, 2.55], [10.77, 13.32, 10.09], [8.56, 9.83, 11.88], [3.6, 9.21, 7.99], [6.27, 8.05, 14.48], [4.68, 11.42, 4.36], [11.92, 4.85, 6.25], [8.0, 11.28, 0.75], [6.19, 5.48, 10.68], [3.37, 3.44, 9.06], [12.51, 6.34, 9.73], [11.06, 14.58, 6.64], [14.45, 0.46, 11.68], [7.34, 3.16, 2.66], [11.86, 14.28, 13.8], [8.77, 12.83, 4.06], [12.7, 9.82, 10.0], [12.09, 8.64, 13.44], [2.9, 3.57, 2.55], [9.27, 6.04, 12.6], [4.93, 0.43, 7.65], [12.61, 0.67, 3.25], [12.5, 11.43, 1.58], [10.75, 11.01, 6.97], [14.4, 2.12, 0.14], [6.39, 5.66, 5.03], [1.24, 12.11, 9.68], [10.8, 2.72, 1.33], [0.9, 4.26, 11.63]]}}, "density": {"method": "The volume that VASP's r²SCAN+rVV10 gave after the learned potential's quench.", "known_error": "It was about 4% under the measured density in 32 chalcogenide glasses and films.", "g_per_cm3": 5.1}, "thermal_conductivity": {"method": "Calculated by the harmonic theory of Allen and Feldman, in r²SCAN+rVV10 without spin, by our plane-wave PAW DFT code. That relaxed the cell's atoms again at its volume, to 0.003 eV/Å, and found its force constants by perturbation theory, at 300 eV and Γ. They were interpolated to 4×4×4 wavevectors, with the long-ranged forces of the Born charges. A mode's diffusivity sums its couplings to the others by the heat flux, and we gave that sum's delta function a Gaussian's standard deviation of 0.32 meV, which is four spacings of the lower half of the modes. The modes have Bose–Einstein statistics, and the structure is frozen at every temperature. Anharmonicity, the long free paths of sound waves, any electrons' heat and a film's interfaces are left out.", "known_error": "It usually reads low, and it failed its check on changes. For about 35 chalcogenide glasses and films at room temperature, it gave a median of about 0.75 of the measured value, and 0.6 to 1.15 for eight in ten. Most bulk selenides read about 0.7, as did Ge₂Sb₂Te₅, the best-measured film, while one laboratory's films and two Te-rich glasses mostly read high. It followed the changes among bulk Ge–Ga–Se glasses, but among like tellurides it did worse than assuming none. Other temperatures are unchecked, and many such glasses soften or crystallise below 600 K.", "at_300_k_w_per_m_k": 0.168, "along_x_y_and_z_at_300_k_w_per_m_k": [0.175, 0.144, 0.184], "by_temperature_w_per_m_k": {"100 K": 0.151, "150 K": 0.161, "200 K": 0.165, "250 K": 0.167, "300 K": 0.168, "400 K": 0.169, "500 K": 0.169, "600 K": 0.17}}, "dielectric_response": {"method": "Perturbation theory in r²SCAN+rVV10 by our DFT code, on one shifted k-point, with the ions' part from the harmonic modes at Γ. One soft mode can dominate that part in a cell.", "known_error": "These weren't checked against measurements, and defect levels in a quenched cell's gap can inflate them. In 99 chalcogenide cells the electronic constant was a median 6% above that of a method in VASP, and the static one 9%. In this cell, the program warned that the k-points may be too few for this response.", "electronic_dielectric_constant": 11.4, "static_dielectric_constant": 23.6, "mean_born_charges_e": {"Ge": 2.34, "Sb": 2.68, "Se": -2.08}}, "notes_on_the_results": {"remarks": ["One melt gave no relaxation. The relaxation stalled."]}, "run_times": ["r²SCAN+rVV10 relaxation, perturbation theory with a field and Allen–Feldman sums in our DFT code (102 atoms): 3,171 s on 16 vCPUs (AMD EPYC)."]}